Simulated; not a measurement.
{"formula": "Na4PbO4", "space_group": "P-1", "property": "point defect", "of": {"defect": "interstitial O"}, "method": {"name": "HSE06 supercell at one k-point, with the atoms held where r²SCAN left them after a search in PBEsol, and corrected for its size", "program": "VASP 6.6.1, with our DFT code for the band gap and the permittivities, and pydefect 0.10.1 for the correction"}, "notes": ["Charges from +2 to −2 were calculated, in a supercell of 54 atoms whose images lie 9.8 Å apart. There, at one mean-value k-point, away from Γ, VASP relaxed 17 defect structures with PBEsol, and then, with r²SCAN, the best at each charge that the defect held. A relaxation stops, often at its first step in the second functional, once it is predicted to gain under 4 meV more in the first or 8 meV in the second, and that gain is counted. One that runs out of steps may have up to 50 meV left. The size correction (after Kumagai and Oba) uses a static permittivity of 6.7 to 8.5 by axis.", "Each charge's spin was chosen at a k-point that splits degenerate levels, and in PBEsol unless another came close there, so a higher one may be the true one. Only its likeliest places were calculated, so a lower one may have been missed. Only the nearest neighbours are listed, so longer bonds may be left out.", "In such a compound of Pb, HSE06's gap may be too wide as well as too narrow, and the levels' depths err with it.", "The remaining notes are on the crystal's structure and ground state.", "The gap in r²SCAN is typically 20 to 30% too narrow, by our tests."], "caution": "Some of these results are doubtful; see the notes after them.", "structure": {"cell": {"a": 5.931, "b": 5.936, "c": 8.965, "alpha": 70.93, "beta": 82.49, "gamma": 68.76}, "sites": [["Na", "2i", 0.2214, 0.1121, 0.2054], ["Na", "2i", 0.2357, 0.9808, 0.5677], ["Na", "2i", 0.2461, 0.564, 0.4086], ["Na", "2i", 0.2518, 0.7481, 0.9949], ["Pb", "2i", 0.225, 0.3389, 0.7709], ["O", "2i", 0.0107, 0.1155, 0.8041], ["O", "2i", 0.0147, 0.685, 0.6225], ["O", "2i", 0.3419, 0.348, 0.9734], ["O", "2i", 0.4915, 0.1996, 0.6146]], "relaxed_in": "r²SCAN", "starting_structure": "a calculated one from the Materials Project"}, "values": {"host_band_gap_eV": 2.81, "stable_charges": [1, 0, -1], "transition_levels": [{"charges": "+1/0", "above_valence_band_eV": 1.43, "below_conduction_band_eV": 1.39}, {"charges": "0/-1", "above_valence_band_eV": 2.23, "below_conduction_band_eV": 0.58}]}, "ground_state": {"method": "r²SCAN", "program": "our DFT code", "energy_above_hull_meV_per_atom": 22, "magnetic_order": "none"}, "notes_on_the_results": {"notes": ["VASP then ran HSE06 on five of the defect's structures and on the perfect cell, with the atoms held. Those are the states that were stable in r²SCAN or might become so, and the hybrid hasn't tested any other charge. The valence-band top is the perfect cell's highest level, moved by r²SCAN's step from its k-point to the true top, and the gap of 2.8 eV is HSE06's by our DFT code. These values leave out spin–orbit coupling, which hardly changes the ground state's gap.", "As the Fermi level rises through the gap, the defect's charge goes from +1 to 0, then −1. (+1/0) lies 1.43 eV above the valence-band top and 1.39 eV below the conduction-band bottom. (0/−1) lies 2.23 eV above the valence-band top and 0.58 eV below the conduction-band bottom.", "Counting from the valence-band top, the study from r²SCAN's energies, in the same gap, has (+1/0) at 1.33 eV; (0/−1) at 1.93 eV.", "At a charge of −1, with one unpaired electron and 92% of the atoms' spin on two O, it has 5 Na at 2.28 to 2.76 Å, 1 Pb at 2.28 Å and 1 O at 2.38 Å. At a charge of 0, it has 1 O at 1.57 Å. At a charge of +1, with one unpaired electron and 95% of the atoms' spin on two O, it has 1 O at 1.36 Å, and one Pb atom has moved 1.0 Å away from it.", "At a charge of +1, HSE06 leaves a force of 1.6 eV/Å, net of any in the perfect cell, on an atom, so that state might gain up to some tenths of an eV by relaxing.", "The remaining notes are on the crystal's structure and ground state.", "Learned potentials relaxed some other structures of this formula and put them higher, and DFT didn't calculate them, so one may still be lower."], "on_the_method": {"known_error": "This sort of defect wasn't checked systematically, but donors' levels deeper than 0.1 eV were 0.3 eV from measured ones on average, and anion vacancies' 0.5 eV."}}, "run_times": {"this_property": ["Our DFT code, r²SCAN single point (18 atoms, 32 k-points): 19 s on 4 vCPUs (AMD EPYC).", "Our DFT code, HSE06 single point (18 atoms, 32 k-points): 1.8 min on 16 vCPUs (AMD EPYC).", "Our DFT code, r²SCAN single point with band energies (18 atoms, 75 k-points, bands at 4 k-points): 8 s on 16 vCPUs (AMD EPYC).", "Our DFT code, r²SCAN DFPT Γ-point phonons, permittivity and Born charges with their ground state (18 atoms, 60 k-points, further k-points of its own for the field's response): 94 s on 16 vCPUs (AMD EPYC).", "pydefect, finite-size charge corrections, 20 runs: 2 to 3 s each on 4 vCPUs, summing to 46 s.", "Its runs, timed or not, include those on the perfect crystal, and the semilocal search for the defect's structures."]}}